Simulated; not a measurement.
{"formula": "NiV2Se4", "space_group": "C2/m", "property": "band gap", "method": {"name": "HSE06, without phonons or spin–orbit coupling", "program": "dft", "known_error": "In our tests on 44 magnetic insulators of 3d metals, HSE06 missed the measured gap, mostly an edge of absorption, by 0.7 eV on average, and was usually too wide."}, "notes": ["Whether the gap is direct is judged in the zone of the magnetic cell, which is twice as large as the crystal's primitive cell and folds its bands.", "HSE06 can open a false gap in a magnetic chalcogenide, pnictide or intermetallic compound of V, Cr, Fe, Co or Ni that is really a metal, or make a real gap far too wide: in one of our tests three times the measured one.", "The remaining notes are on the crystal's structure and ground state.", "r²SCAN can give a metal moments that are too large, or that the real one lacks, and can choose the wrong order."], "caution": "Some of these results are doubtful; see the notes after them.", "structure": {"cell": {"a": 13.004, "b": 3.636, "c": 6.202, "beta": 116.37}, "sites": [["Ni", "2a", 0, 0, 0], ["V", "4i", 0.2585, 0, 0.2992], ["Se", "4i", 0.112, 0, 0.4474], ["Se", "4i", 0.3647, 0, 0.0211]], "relaxed_in": "r²SCAN", "starting_structure": "a measured one from the Crystallography Open Database"}, "values": {"band_gap_eV": 0.88, "gap_type": "indirect", "least_direct_gap_eV": 1.14}, "ground_state": {"method": "r²SCAN", "program": "dft", "energy_above_hull_meV_per_atom": 15, "band_gap_eV": 0.0, "magnetic_order": "antiferromagnetic"}, "notes_on_the_results": {"notes": ["HSE06's state is the lower of two that were found with the d or f orbitals filled differently, by 6 meV per atom.", "The structure was relaxed as a metal's, since r²SCAN leaves it no gap.", "The remaining notes are on the crystal's structure and ground state.", "Its volume ends 8% larger than in the measured structure from which it began, which is beyond the usual error.", "Learned potentials relaxed some other structures of this formula and put them higher, and DFT didn't calculate them, so one may still be lower.", "In its magnetic order, a distortion shifts atoms by up to 0.02 Å, which is averaged out in the structure that is given.", "The ground state's bands, in r²SCAN, touch or overlap only slightly, and that functional can close a real gap."]}, "run_times": {"this_property": ["HSE06 single point with band energies, 2 runs (14 atoms, 70 k-points, bands at 6 k-points, spin-polarised): 18 to 65 min each on 16 vCPUs (AMD EPYC).", "PBEsol+U single point, 10 runs (14 atoms, 12 k-points, spin-polarised): 21 s to 2.1 min each on 4 vCPUs (AMD EPYC), summing to 8.4 min.", "PBEsol+U search for the lowest filling of the orbitals (14 atoms, 12 k-points, spin-polarised, light settings): 3.7 min on 4 vCPUs (AMD EPYC).", "Together these used 23 vCPU-hours."]}}